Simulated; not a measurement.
{"formula": "LaBiO3", "space_group": "R-3", "property": "relaxed structure and formation energy", "method": {"name": "r²SCAN", "program": "dft", "known_error": "On oxides and halides in our tests, it missed measured formation enthalpies by 0.07 eV per atom and volumes by 1% on average. Its competing phases and elements may have used one too. Put on one zero, their energies agreed within 0.13 meV per atom in nine of ten, but about one magnetic run in fifty ended in another state."}, "notes": ["A learned potential took the relaxation's first steps, and DFT finished it. No distortion of lower symmetry was looked for, except any that an order of spins or orbitals brings, so the crystal may be unstable against one.", "The values with spin–orbit coupling rest on a further run, with no atom moved. All the others leave it out. In our tests on four compounds of Pb, formation energies lay 0.12 eV per atom below measured enthalpies on average without the coupling, and 0.03 below with it.", "The hull is built from a list of measured and predicted phases of these elements, in the same method. Most of those were relaxed by a learned potential and then loosely by DFT, which in a few left the potential's cell as it was.", "Without spin–orbit coupling, which lowers free atoms of Tl, Pb, Bi and Po, the cohesive energy is too high.", "The formation energy is relative to double hcp La, rhombohedral Bi and O₂ molecules.", "The relaxed crystal is itself among the listed phases, one from the Materials Project.", "With spin–orbit coupling a gap in r²SCAN is usually too narrow, so it needn't be nearer the real one than the gap without."], "structure": {"cell": {"a": 6.328, "c": 14.963}, "sites": [["La", "6c", 0, 0, 0.1304], ["Bi", "6c", 0, 0, 0.3525], ["O", "18f", 0.0354, 0.2782, 0.7429]], "relaxed_in": "r²SCAN", "before_relaxation": {"source": "a calculated one from the Alexandria database", "space_group": "R-3", "cell": {"a": 6.309, "c": 15.379}, "sites": [["La", "6c", 0, 0, 0.1329], ["Bi", "6c", 0, 0, 0.3512], ["O", "18f", 0.0262, 0.2813, 0.7454]]}}, "values": {"formation_energy_eV_per_atom": -2.454, "energy_above_hull_meV_per_atom": 84, "cohesive_energy_eV_per_atom": 5.4, "band_gap_eV": 3.33, "gap_is_direct": true, "least_direct_gap_eV": 3.33, "density_g_per_cm3": 7.6, "volume_Å3_per_atom": 17.3, "magnetic_order": "none", "formation_energy_with_spin_orbit_eV_per_atom": -2.368, "band_gap_with_spin_orbit_eV": 3.16, "least_direct_gap_with_spin_orbit_eV": 3.16, "dimensions_of_bonding": 3, "is_polar": false, "nearest_neighbours_Å": {"Bi–O": 2.19, "La–O": 2.37}, "neighbours": {"La": "6 O (3 at 2.37 and 3 at 2.52 Å), 1 Bi at 3.32 Å and 4 La (3 at 3.81 and 1 at 3.90 Å)", "Bi": "6 O (3 at 2.19 and 3 at 2.67 Å) [BiO₃ trigonal pyramid]", "O": "2 Bi at 2.19 and 2.67 Å and 2 La at 2.37 and 2.52 Å"}, "shortest_distances_of_other_pairs_Å": {"Bi–Bi": 3.7}, "lowest_mixture_of_other_formulas": [{"formula": "La3Bi5O12", "space_group": "I-43m", "share_of_atoms": 0.8, "formation_energy_eV_per_atom": -2.251, "structure_is_by_analogy": true}, {"formula": "La2O3", "space_group": "P-3m1", "share_of_atoms": 0.2, "formation_energy_eV_per_atom": -3.683, "structure_is_from": "the Materials Project"}], "energy_above_that_mixture_meV_per_atom": 84}, "notes_on_the_results": {"notes": ["Through its 6 O, La shares a face with 1 Bi, edges with 3 La, and corners with 9 Bi. Through its 6 O, Bi shares a face with 1 La, edges with 3 Bi, and corners with 9 La.", "Another structure of this formula, one built by analogy with a form of LaAsO₃, in space group P2_1/m, lies 5 meV per atom below the crystal. That structure has a formation energy of −2.459 eV per atom and 17.2 Å³ per atom, and is listed with 10 atoms in its primitive cell. On its own mesh of k-points, that structure's gap is 3.3 eV in r²SCAN.", "No moments survive from a start with parallel spins.", "The band gap is direct, at the zone-boundary point k = (0, 0, 1.5). Here k is in the reciprocal axes of the conventional cell.", "Without spin–orbit coupling, a wide gap in r²SCAN of an oxide of Bi is typically within about 10% of the measured edge of absorption."]}, "run_times": {"relaxation_and_ground_state": ["The learned potential PET-MAD, first guess at the structure, which DFT may not use (10 atoms): 11 s on 4 vCPUs (Intel Xeon).", "r²SCAN single point, 3 runs (10 atoms): from 6 s (4×4×4 k-mesh, spin-polarised) to 12 s (6×6×6 k-mesh) on 4 vCPUs (AMD EPYC), summing to 28 s.", "r²SCAN relaxation (10 atoms, 4×4×4 k-mesh, 9 steps): 10 s on 4 vCPUs (AMD EPYC).", "r²SCAN single point with band energies, 3 runs (10 atoms, 4×4×4 k-mesh): from 6 s (bands at 12 k-points) to 10 s (bands at 80 k-points) on 4 vCPUs (AMD EPYC), summing to 25 s.", "r²SCAN+SOC single point with band energies, 2 runs (10 atoms, 50 k-points): 7 s (bands at 10 k-points) and 9 s (with a search for the band edges over many further k-points) on 16 vCPUs (AMD EPYC).", "Together these used 9.2 vCPU-minutes."]}}